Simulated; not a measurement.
{"material": "I4/m Ti₄O₅(001) on P6/mmm YSi₂(10-10)", "family": "joints between two conductors", "design": {"substrate": "YSi2 P6/mmm", "film": "Ti4O5", "fit": 1}, "method": "One abrupt interface between two stoichiometric slabs in vacuum, at 0 K, with the film strained to the substrate. Indices are on the axes of each space group's standard setting. Each crystal was relaxed beforehand in r²SCAN+rVV10 in VASP. The learned potential PET-MAD ranked its faces and endings, and with D3 chose the arrangement, and but for magnetic metals and some other magnets set the film's thinning and inner displacements and each slab's far face, which DFT holds as they are. r²SCAN+rVV10 in our DFT code (PAW, 480 eV, dipole correction) relaxed up to 6 Å on each side of the interface, and the same atoms of each slab alone, for up to three pairs of endings. The values are those of the pair with the highest work of separation less the cost of its two cuts, which is the potential's less what the bare slabs gain in DFT.", "check_against_measurements": {"summary": "The works were compared with published values for 30 pairs. The 6 pairs of solid elements, whose values rest on estimated surface energies, were 0.27 J/m² off (root mean square), but the 24 of a metal on a carbide, nitride or boride, mostly measured as liquid drops and then raised by 28% (the median by which the solid metals' calculated surface energies exceed their liquids' measured surface tensions), were 1.3 J/m² too high on average, and their differences hardly beat predicting none (1.15 against 1.26 J/m²). The work functions of 41 faces, nearly all of elements, were 0.31 eV off, and 0.11 eV too low on average. Works between other compounds, and the distance, are unchecked. About a fifth of the library was added after this comparison: most of its magnets, ordered alloys and semimetals, every crystal of over 24 atoms, and those with Pr, Nd or a noble gas.", "properties": {"work of separation": {"bar": "missed, with an error in a change of 1.18 J/m², against a bar of 0.45 and 1.44 for predicting no change", "least_change_taken_as_resolved": "1.45 J/m²"}, "contact potential": {"bar": "missed, with an error in a change of 0.41 eV, against a bar of 0.30 and 0.82 for predicting no change", "least_change_taken_as_resolved": "0.45 eV"}}}, "warnings": ["Nothing tests how far the two crystals would react in time, or whether this interface could be grown. Other faces, endings or oxygen contents can give very different values."], "substrate": {"formula": "YSi2", "space_group": "P6/mmm", "lattice_lengths_A": [4.067, 4.067, 3.975], "face": "(10-10)", "cells_in_the_ending": 1, "outer_planes_before_relaxing": "Si, Y at 1.2 Å, Si at 2.3 Å", "on_the_relaxed_bare_face": "each element's outermost atom lies at a depth of 0.0 Å for Si and 1.1 Å for Y", "bare_work_function_eV": 4.57}, "film": {"formula": "Ti4O5", "space_group": "I4/m", "lattice_lengths_A": [6.59, 6.59, 4.143], "face": "(001)", "cells_in_the_ending": 1, "outer_planes_before_relaxing": "Ti₄O₅, Ti₄O₅ at 2.1 Å", "on_the_relaxed_bare_face": "each element's outermost atom lies at a depth of 0.0 Å for O and 0.4 Å for Ti", "note": "The lattice lengths are the unstrained crystal's, and the bare levels the strained film's.", "bare_work_function_eV": 2.08}, "fit": "2 cells of Ti₄O₅(001) on 5 of YSi₂(10-10), with [1-10] along [1-21-6], in 80.8 Å² and 168 atoms; the film is strained by −2.4% and −4.6% in the plane and +2.7% along its normal", "values": {"work_of_separation_J_per_m2": 1.87, "shortest_distance_across_A": 2.47, "contact_potential_eV": -2.49}, "standard_errors": {}, "definitions": {"work_of_separation_J_per_m2": "The energy to part the interface into two relaxed slabs, with the film still strained.", "shortest_distance_across_A": "The shortest distance between an atom of the substrate and one of the film.", "contact_potential_eV": "The film's work function less the substrate's, on the bare faces that join."}, "search": ["the learned potential PET-MAD, with D3's dispersion, relaxed 32 placings, and has a work of separation of 1.70 J/m² for this one", "YSi₂ ends, before relaxing and in one cell of its face, in Si, Y at 1.2 Å, Si at 2.3 Å", "Ti₄O₅ ends, before relaxing and in one cell of its face, in Ti₄O₅, Ti₄O₅ at 2.1 Å"], "other_endings": [], "bonding": "shortest distance across 2.47 Å (Ti–Si, the film's atom first); contacts within 1.17 times their covalent radii and 0.7 Å of both atoms' shortest: Ti–Si 13.6 per nm² at 2.47–3.14 Å, Ti–Y 1.2 per nm² at 3.37 Å", "structure": {"cell_A": [[-7.951, 4.067, 0.0], [-3.975, -8.133, 0.0], [0.0, 0.0, 40.32]], "symbols": "Si Y Si Si Y Si Si Y Si Si Y Si Si Y Si Si Y Si Si Y Si Si Y Si Si Y Si Si Y Si Si Y Si Si Y Si Si Y Si Si Y Si Si Y Si Si Y Si Si Y Si Si Y Si Si Y Si Si Y Si Ti Ti Ti Ti O O O O O Ti Ti Ti Ti O O O O O Ti Ti Ti Ti O O O O O Ti Ti Ti Ti O O O O O Ti Ti Ti Ti O O O O O Ti Ti Ti Ti O O O O O Ti Ti Ti Ti O O O O O Ti Ti Ti Ti O O O O O Ti Ti Ti Ti O O O O O Ti Ti Ti Ti O O O O O Ti Ti Ti Ti O O O O O Ti Ti Ti Ti O O O O O", "substrate_atoms": 60, "positions_from_the_learned_potential_A": [[-5.96, -0.0, 7.2], [-7.95, -2.03, 8.29], [-5.96, -4.07, 9.48], [-5.96, -2.04, 10.68], [-7.95, -4.07, 11.88], [-5.96, -2.03, 13.0], [-5.96, -0.0, 14.17], [-7.96, -2.03, 15.3], [-5.94, -4.1, 16.5], [-5.98, -2.04, 17.57], [-7.95, -4.1, 18.74], [-5.99, -2.13, 19.82], [-9.94, -4.07, 7.2], [-7.95, 2.03, 8.29], [-5.96, -0.0, 9.48], [-5.96, 2.03, 10.68], [-7.95, -0.0, 11.88], [-5.96, 2.03, 13.0], [-9.94, -4.07, 14.17], [-7.95, 2.03, 15.32], [-5.96, 0.02, 16.49], [-5.96, 2.02, 17.66], [-7.95, 0.03, 18.74], [-5.94, 2.13, 19.97], [-1.99, -0.0, 7.2], [-3.97, -2.03, 8.29], [-9.94, -0.0, 9.48], [-1.99, -2.04, 10.68], [-3.98, -4.07, 11.88], [-1.99, -2.03, 13.0], [-1.99, -0.0, 14.17], [-3.97, -2.03, 15.31], [-2.0, -4.04, 16.52], [-2.0, -2.04, 17.75], [-3.96, -4.06, 18.83], [-1.98, -2.04, 20.08], [-5.96, -4.07, 7.2], [-7.95, -6.1, 8.29], [-1.99, -0.0, 9.48], [-5.96, -6.1, 10.68], [-3.98, -0.0, 11.88], [-5.96, -6.1, 13.0], [-5.96, -4.07, 14.17], [-3.97, 2.03, 15.31], [-1.99, -0.05, 16.51], [-5.94, -6.13, 17.63], [-3.97, -0.04, 18.74], [-6.1, -6.13, 19.92], [-9.94, -0.0, 7.2], [-3.97, -6.1, 8.29], [-9.94, -4.07, 9.48], [-9.94, -2.04, 10.68], [-0.0, -0.0, 11.88], [-9.94, -2.03, 13.0], [-9.94, -0.0, 14.17], [-3.97, -6.11, 15.3], [-9.93, -4.07, 16.51], [-9.96, -2.02, 17.65], [-0.02, -0.03, 18.74], [-9.75, -2.07, 19.95], [-8.29, 3.36, 32.76], [-3.5, -3.34, 32.77], [-8.58, 0.43, 32.8], [-3.14, -0.45, 32.78], [-1.91, -2.06, 33.11], [-4.65, -1.67, 33.1], [-7.09, 1.66, 33.04], [-5.55, -7.3, 33.12], [-10.2, -0.81, 32.93], [-2.41, -4.87, 30.75], [-1.44, 0.7, 30.99], [-4.77, -1.65, 30.96], [-7.03, 1.58, 30.89], [-3.92, -6.15, 30.85], [-8.67, 0.35, 30.86], [-3.13, -0.42, 30.79], [-3.43, -3.14, 30.84], [-8.31, 3.11, 30.71], [-0.45, -0.86, 28.58], [-3.44, -3.43, 28.85], [-8.77, 0.32, 28.8], [-3.09, -0.55, 28.64], [-1.95, -2.14, 28.7], [-4.71, -1.79, 28.8], [-7.15, 1.56, 28.69], [-5.51, -7.33, 28.85], [-10.33, -1.03, 28.63], [-2.5, -4.98, 26.51], [-1.52, 0.55, 26.77], [-4.84, -1.79, 26.68], [-7.11, 1.43, 26.51], [-3.98, -6.29, 26.63], [-8.73, 0.17, 26.66], [-3.22, -0.55, 26.57], [-3.54, -3.31, 26.75], [-8.43, 2.94, 26.57], [-8.31, 3.06, 24.54], [-3.59, -3.57, 24.63], [-8.72, 0.22, 24.53], [-3.21, -0.71, 24.47], [-1.98, -2.27, 24.44], [-4.77, -1.84, 24.57], [-7.15, 1.35, 24.41], [-1.65, 0.55, 24.66], [-10.29, -1.1, 24.44], [-10.41, -1.02, 22.1], [-1.52, 0.46, 21.82], [-4.61, -1.84, 21.84], [-7.24, 1.34, 21.99], [-3.98, -6.4, 22.28], [-8.65, -0.03, 22.52], [-3.24, -0.49, 22.52], [-3.7, -3.56, 22.52], [-8.17, 3.13, 22.51], [-6.3, -2.74, 32.76], [-5.49, 2.76, 32.77], [-6.59, -5.67, 32.8], [-9.1, -2.48, 32.78], [-7.87, -4.09, 33.11], [-10.61, -3.71, 33.1], [-5.1, -4.44, 33.04], [-7.54, -1.2, 33.12], [-4.23, 1.22, 32.93], [-4.39, 1.23, 30.75], [-7.41, -1.33, 30.99], [-10.73, -3.68, 30.96], [-5.04, -4.52, 30.89], [-5.91, -0.05, 30.85], [-6.68, -5.75, 30.86], [-9.1, -2.46, 30.79], [-9.4, -5.18, 30.84], [-6.33, -2.99, 30.71], [-6.41, -2.89, 28.58], [-5.43, 2.67, 28.85], [-6.79, -5.78, 28.8], [-9.06, -2.58, 28.64], [-7.92, -4.18, 28.7], [-10.68, -3.82, 28.8], [-5.16, -4.54, 28.69], [-7.5, -1.23, 28.85], [-4.37, 1.0, 28.63], [-4.49, 1.1, 26.56], [-7.48, -1.48, 26.77], [-10.81, -3.83, 26.69], [-5.11, -4.67, 26.51], [-5.97, -0.19, 26.64], [-6.74, -5.93, 26.66], [-9.19, -2.58, 26.58], [-5.54, 2.78, 26.76], [-6.43, -3.16, 26.58], [-6.33, -3.04, 24.55], [-5.58, 2.52, 24.66], [-6.71, -5.87, 24.55], [-9.16, -2.78, 24.5], [-7.94, -4.32, 24.52], [-10.73, -3.89, 24.6], [-5.16, -4.74, 24.41], [-7.63, -1.49, 24.67], [-4.3, 0.96, 24.54], [-4.41, 1.11, 21.88], [-7.53, -1.59, 21.77], [-10.54, -3.94, 21.76], [-5.27, -4.75, 21.96], [-5.94, -0.25, 22.23], [-6.69, -6.09, 22.58], [-9.15, -2.66, 22.56], [-5.63, 2.54, 22.6], [-6.24, -2.98, 22.53]], "relaxed_positions_A": [[-5.96, -0.0, 7.2], [-7.95, -2.03, 8.29], [-5.96, -4.07, 9.48], [-5.96, -2.04, 10.68], [-7.95, -4.07, 11.88], [-5.96, -2.03, 13.0], [-5.96, 0.0, 14.17], [-7.95, -2.04, 15.31], [-5.96, -4.13, 16.47], [-5.96, -2.06, 17.56], [-7.95, -4.11, 18.68], [-5.99, -2.13, 19.81], [-9.94, -4.07, 7.2], [-7.95, 2.03, 8.29], [-5.96, -0.0, 9.48], [-5.96, 2.03, 10.68], [-7.95, -0.0, 11.88], [-5.96, 2.03, 13.0], [-9.94, -4.07, 14.17], [-7.95, 2.02, 15.32], [-5.96, -0.01, 16.46], [-5.97, 2.01, 17.62], [-7.96, -0.01, 18.7], [-5.93, 2.07, 19.91], [-1.99, -0.0, 7.2], [-3.97, -2.03, 8.29], [-9.94, -0.0, 9.48], [-1.99, -2.04, 10.68], [-3.98, -4.07, 11.88], [-1.99, -2.03, 13.0], [-1.99, 0.0, 14.17], [-3.98, -2.05, 15.31], [-2.0, -4.05, 16.48], [-1.99, -2.07, 17.75], [-3.98, -4.08, 18.76], [-1.99, -2.06, 20.06], [-5.96, -4.07, 7.2], [-7.95, -6.1, 8.29], [-1.99, -0.0, 9.48], [-5.96, -6.1, 10.68], [-3.98, -0.0, 11.88], [-5.96, -6.1, 13.0], [-5.96, -4.07, 14.17], [-3.98, 2.02, 15.3], [-1.99, -0.09, 16.47], [-5.94, -6.17, 17.6], [-3.96, -0.06, 18.71], [-6.06, -6.15, 19.88], [-9.94, -0.0, 7.2], [-3.97, -6.1, 8.29], [-9.94, -4.07, 9.48], [-9.94, -2.04, 10.68], [-0.0, -0.0, 11.88], [-9.94, -2.03, 13.0], [-9.94, 0.0, 14.17], [-3.97, -6.12, 15.28], [-9.93, -4.07, 16.47], [-9.96, -2.04, 17.63], [-0.0, -0.06, 18.72], [-9.81, -2.11, 19.92], [-8.35, 3.29, 32.75], [-3.56, -3.41, 32.76], [-8.63, 0.36, 32.78], [-3.19, -0.52, 32.77], [-1.97, -2.13, 33.1], [-4.71, -1.74, 33.08], [-7.14, 1.59, 33.02], [-5.61, -7.37, 33.1], [-10.25, -0.88, 32.91], [-2.46, -4.94, 30.73], [-1.5, 0.63, 30.98], [-4.82, -1.72, 30.95], [-7.09, 1.51, 30.88], [-3.97, -6.22, 30.84], [-8.72, 0.28, 30.84], [-3.19, -0.49, 30.78], [-3.49, -3.21, 30.82], [-8.37, 3.04, 30.69], [-0.5, -0.93, 28.57], [-3.5, -3.5, 28.83], [-8.83, 0.25, 28.79], [-3.15, -0.62, 28.63], [-2.01, -2.21, 28.69], [-4.77, -1.86, 28.78], [-7.21, 1.5, 28.68], [-5.57, -7.4, 28.84], [-10.39, -1.1, 28.61], [-2.5, -5.04, 26.48], [-1.5, 0.57, 26.7], [-4.8, -1.76, 26.65], [-7.16, 1.34, 26.55], [-3.99, -6.3, 26.6], [-8.79, 0.16, 26.66], [-3.16, -0.59, 26.59], [-3.61, -3.38, 26.71], [-8.37, 2.95, 26.54], [-8.44, 3.09, 24.49], [-3.54, -3.52, 24.59], [-8.71, 0.27, 24.54], [-3.23, -0.64, 24.52], [-2.01, -2.25, 24.46], [-4.79, -1.87, 24.58], [-7.14, 1.47, 24.47], [-1.63, 0.64, 24.59], [-10.32, -1.07, 24.4], [-10.39, -0.97, 22.06], [-1.53, 0.5, 21.83], [-4.61, -1.8, 21.83], [-7.24, 1.38, 21.92], [-3.98, -6.35, 22.21], [-8.63, 0.03, 22.52], [-3.26, -0.46, 22.52], [-3.71, -3.55, 22.52], [-8.18, 3.17, 22.52], [-6.36, -2.81, 32.75], [-5.54, 2.69, 32.76], [-6.65, -5.74, 32.78], [-9.16, -2.55, 32.77], [-7.93, -4.16, 33.1], [-10.67, -3.78, 33.08], [-5.15, -4.51, 33.02], [-7.59, -1.27, 33.1], [-4.29, 1.15, 32.91], [-4.45, 1.16, 30.73], [-7.46, -1.4, 30.98], [-10.79, -3.75, 30.95], [-5.1, -4.59, 30.88], [-5.96, -0.12, 30.84], [-6.74, -5.82, 30.84], [-9.15, -2.53, 30.78], [-9.45, -5.25, 30.82], [-6.38, -3.06, 30.69], [-6.47, -2.96, 28.57], [-5.49, 2.6, 28.83], [-6.84, -5.85, 28.79], [-9.11, -2.65, 28.63], [-7.97, -4.25, 28.69], [-10.73, -3.89, 28.78], [-5.22, -4.61, 28.68], [-7.55, -1.3, 28.84], [-4.42, 0.93, 28.61], [-4.48, 1.05, 26.52], [-7.47, -1.46, 26.71], [-10.77, -3.8, 26.66], [-5.17, -4.75, 26.55], [-5.98, -0.2, 26.61], [-6.8, -5.94, 26.68], [-9.13, -2.61, 26.6], [-5.61, 2.72, 26.72], [-6.38, -3.14, 26.54], [-6.46, -3.01, 24.49], [-5.52, 2.57, 24.61], [-6.72, -5.83, 24.56], [-9.18, -2.71, 24.54], [-7.97, -4.3, 24.52], [-10.75, -3.92, 24.6], [-5.16, -4.63, 24.47], [-7.6, -1.39, 24.61], [-4.35, 0.98, 24.46], [-4.41, 1.15, 21.87], [-7.52, -1.54, 21.77], [-10.57, -3.86, 21.79], [-5.26, -4.75, 21.91], [-5.95, -0.19, 22.15], [-6.68, -6.03, 22.58], [-9.15, -2.6, 22.58], [-5.65, 2.57, 22.58], [-6.24, -2.95, 22.53]], "largest_force_eV_per_A": 0.061}, "run_times": ["structure search with the learned potential PET-MAD and D3 (168 atoms): 326 s on 16 vCPUs (AMD EPYC).", "r²SCAN+rVV10 relaxation of a slab in our DFT code, 3 runs (60 to 168 atoms): 27 to 833 s each on 16 vCPUs (AMD EPYC, Intel Xeon).", "r²SCAN+rVV10 single point of a slab in our DFT code, 3 runs (60 to 168 atoms): 41 to 223 s each on 16 vCPUs (AMD EPYC)."]}